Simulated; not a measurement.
{"formula": "Hf2Ir", "space_group": "Fd-3m", "property": "shifts of the vibrations at Γ with pressure", "method": {"name": "harmonic modes at Γ, from force constants by perturbation theory in r²SCAN, in cells with 2% less and more volume, with the shape and atoms relaxed", "program": "The DFT code, with our own scripts for the modes and their slopes", "known_error": "In our only test on a metal, Sb, the slope was nearly twice the measured one, while in 14 insulators without moments, half of 62 measured slopes, all under 10 cm⁻¹ per GPa, were met within 0.4."}, "notes": ["A Grüneisen parameter is −d ln ν/d ln V, and a slope is that times the frequency over the bulk modulus, both at zero pressure and 0 K.", "A line whose frequency is imaginary or zero is given no shift.", "Under 50 cm⁻¹ neither a Grüneisen parameter nor a slope counts as a value, since a small error in the forces can change them much.", "In our tests, two codes' Grüneisen parameters differed by up to 0.15 for lines above 170 cm⁻¹, and mostly by up to 0.4 for those from 90 to 150, and none under 90 was compared. For a line near 90 cm⁻¹ that pressure softens fast, they were −5.9 and −4.4.", "A negative frequency is an imaginary one.", "The k-points can move a metal's low modes far: in our tests a denser mesh raised one by half in one metal, and made a large imaginary one real in another.", "The values leave out spin–orbit coupling."], "caution": "Some of these results are doubtful; see the notes after them.", "values": {"highest_mode_slope_cm-1_per_GPa": null, "highest_mode_gruneisen_parameter": null, "least_gruneisen_parameter_of_modes_from_50_cm-1": null, "modes": [{"frequency_cm-1": -45, "symmetry": "A2u", "allowed_in": "neither Raman nor infrared", "gruneisen_parameter": null, "slope_cm-1_per_GPa": null, "kinetic_energy_and_motion": "Ir 55%, Hf 45%"}, {"frequency_cm-1": -27, "symmetry": "T1u", "allowed_in": "infrared", "gruneisen_parameter": null, "slope_cm-1_per_GPa": null, "kinetic_energy_and_motion": "Ir 56%, Hf 44%"}, {"frequency_cm-1": 47, "symmetry": "Eu", "allowed_in": "neither Raman nor infrared", "gruneisen_parameter": null, "slope_cm-1_per_GPa": null, "kinetic_energy_and_motion": "Hf 86%"}, {"frequency_cm-1": 76, "symmetry": "Eg", "allowed_in": "Raman", "gruneisen_parameter": null, "slope_cm-1_per_GPa": null, "kinetic_energy_and_motion": "Hf 53%, Ir 47%"}, {"frequency_cm-1": 77, "symmetry": "T1g", "allowed_in": "neither Raman nor infrared", "gruneisen_parameter": null, "slope_cm-1_per_GPa": null, "kinetic_energy_and_motion": "Hf 57%, Ir 43%"}, {"frequency_cm-1": 81, "symmetry": "T2g", "allowed_in": "Raman", "gruneisen_parameter": null, "slope_cm-1_per_GPa": null, "kinetic_energy_and_motion": "Hf 54%, Ir 46%"}, {"frequency_cm-1": 81, "symmetry": "T1g", "allowed_in": "neither Raman nor infrared", "gruneisen_parameter": null, "slope_cm-1_per_GPa": null, "kinetic_energy_and_motion": "Hf 57%, Ir 43%"}, {"frequency_cm-1": 85, "symmetry": "Eg", "allowed_in": "Raman", "gruneisen_parameter": null, "slope_cm-1_per_GPa": null, "kinetic_energy_and_motion": "Ir 53%, Hf 47%"}, {"frequency_cm-1": 87, "symmetry": "T2u", "allowed_in": "neither Raman nor infrared", "gruneisen_parameter": null, "slope_cm-1_per_GPa": null, "kinetic_energy_and_motion": "Ir 81%, Hf 19%"}, {"frequency_cm-1": 94, "symmetry": "T2u", "allowed_in": "neither Raman nor infrared", "gruneisen_parameter": null, "slope_cm-1_per_GPa": null, "kinetic_energy_and_motion": "Hf 86%"}, {"frequency_cm-1": 94, "symmetry": "T1u", "allowed_in": "infrared", "gruneisen_parameter": null, "slope_cm-1_per_GPa": null, "kinetic_energy_and_motion": "Hf 57%, Ir 43%"}, {"frequency_cm-1": 98, "symmetry": "T2g", "allowed_in": "Raman", "gruneisen_parameter": null, "slope_cm-1_per_GPa": null, "kinetic_energy_and_motion": "Ir 62%, Hf 38%"}, {"frequency_cm-1": 111, "symmetry": "A1g", "allowed_in": "Raman", "gruneisen_parameter": null, "slope_cm-1_per_GPa": null, "kinetic_energy_and_motion": "Ir 98%"}, {"frequency_cm-1": 114, "symmetry": "T1u", "allowed_in": "infrared", "gruneisen_parameter": null, "slope_cm-1_per_GPa": null, "kinetic_energy_and_motion": "Hf 91%"}, {"frequency_cm-1": 117, "symmetry": "Eu", "allowed_in": "neither Raman nor infrared", "gruneisen_parameter": null, "slope_cm-1_per_GPa": null, "kinetic_energy_and_motion": "Ir 85%, Hf 15%"}, {"frequency_cm-1": 120, "symmetry": "T2g", "allowed_in": "Raman", "gruneisen_parameter": null, "slope_cm-1_per_GPa": null, "kinetic_energy_and_motion": "Ir 75%, Hf 25%"}, {"frequency_cm-1": 120, "symmetry": "T1g", "allowed_in": "neither Raman nor infrared", "gruneisen_parameter": null, "slope_cm-1_per_GPa": null, "kinetic_energy_and_motion": "Hf 86%"}, {"frequency_cm-1": 122, "symmetry": "T1u", "allowed_in": "infrared", "gruneisen_parameter": null, "slope_cm-1_per_GPa": null, "kinetic_energy_and_motion": "Hf 71%, Ir 29%"}, {"frequency_cm-1": 124, "symmetry": "A2u", "allowed_in": "neither Raman nor infrared", "gruneisen_parameter": null, "slope_cm-1_per_GPa": null, "kinetic_energy_and_motion": "Hf 79%, Ir 21%"}, {"frequency_cm-1": 130, "symmetry": "T2u", "allowed_in": "neither Raman nor infrared", "gruneisen_parameter": null, "slope_cm-1_per_GPa": null, "kinetic_energy_and_motion": "Hf 97%"}, {"frequency_cm-1": 132, "symmetry": "A1g", "allowed_in": "Raman", "gruneisen_parameter": null, "slope_cm-1_per_GPa": null, "kinetic_energy_and_motion": "Hf 98%"}, {"frequency_cm-1": 140, "symmetry": "A2u", "allowed_in": "neither Raman nor infrared", "gruneisen_parameter": null, "slope_cm-1_per_GPa": null, "kinetic_energy_and_motion": "Hf 76%, Ir 24%"}, {"frequency_cm-1": 146, "symmetry": "T2g", "allowed_in": "Raman", "gruneisen_parameter": null, "slope_cm-1_per_GPa": null, "kinetic_energy_and_motion": "Hf 91%"}, {"frequency_cm-1": 146, "symmetry": "T1u", "allowed_in": "infrared", "gruneisen_parameter": null, "slope_cm-1_per_GPa": null, "kinetic_energy_and_motion": "Hf 74%, Ir 26%"}, {"frequency_cm-1": 154, "symmetry": "T2u", "allowed_in": "neither Raman nor infrared", "gruneisen_parameter": null, "slope_cm-1_per_GPa": null, "kinetic_energy_and_motion": "Hf 98%"}, {"frequency_cm-1": 156, "symmetry": "Eu", "allowed_in": "neither Raman nor infrared", "gruneisen_parameter": null, "slope_cm-1_per_GPa": null, "kinetic_energy_and_motion": "Hf 99%"}, {"frequency_cm-1": 163, "symmetry": "T2g", "allowed_in": "Raman", "gruneisen_parameter": null, "slope_cm-1_per_GPa": null, "kinetic_energy_and_motion": "Hf 92%"}, {"frequency_cm-1": 163, "symmetry": "T1u", "allowed_in": "infrared", "gruneisen_parameter": null, "slope_cm-1_per_GPa": null, "kinetic_energy_and_motion": "Hf 98%"}], "bulk_modulus_GPa": 166}, "structure": {"origin_choice": 2, "cell": {"a": 12.346}, "sites": [["Hf", "16c", 0, 0, 0], ["Hf", "48f", 0.4379, 0.125, 0.125], ["Ir", "32e", 0.2225, 0.2225, 0.2225]], "relaxed_in": "r²SCAN", "starting_structure": "a calculated one from the Materials Cloud three-dimensional crystals database, as copied in the data set Massive Atomic Diversity"}, "ground_state": {"method": "r²SCAN", "program": "dft", "energy_above_hull_meV_per_atom": 42, "magnetic_order": "none"}, "notes_on_the_results": {"notes": ["If it's really a metal, free electrons largely hide the infrared lines.", "An imaginary frequency means that in r²SCAN the crystal would distort along that vibration. Moving the atoms along the vibration at 45i cm⁻¹ would lower the space group to F-43m.", "No shift counts as a value, since the structure is unstable as calculated.", "Its harmonic spectrum, by frozen waves, has a mode of 42i cm⁻¹ at Γ, so the crystal may distort at 0 K, and all of this is for the undistorted structure.", "The remaining notes are on the crystal's structure and ground state.", "The crystal lies 42 meV per atom above another structure of this formula, one from OQMD in space group Pnma."]}, "run_times": {"this_property": ["r²SCAN relaxation in a fixed cell, 3 runs (24 atoms, 6×6×6 k-mesh): from 22 s to 40 s (both of those: 4 steps) on 16 vCPUs, summing to 97 s.", "r²SCAN DFPT Γ-point phonons with their ground state, 3 runs (24 atoms, 6×6×6 k-mesh): 81 to 90 min each on 32 vCPUs (Intel Xeon), summing to 4.3 h.", "Together these used 139 vCPU-hours."]}}